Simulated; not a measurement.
{"series": "H2* → 2 H* on Mo₃Si(110)", "what_changes": "the layer that covers the face", "about": "These values are gathered from the members' own records, and the series may have further members that aren't given here. A pair of members is compared in the methods that have both. The methods disagree on it if two put it in opposite orders, each by more than any stated margin, and it's otherwise too close to tell if one is within that margin. Signs are counted likewise. A percentage is null where the mean size is within the margin. Agreement between methods doesn't show that they're right.", "quantities": [{"quantity": "the top above the free molecule, in eV", "methods_and_checks": ["Plane-wave PAW DFT. rev-vdW-DF2 made the structures and vibrations, from starts that learned potentials proposed, and r²SCAN+rVV10, optB88-vdW and RPBE are single points on those structures. optB88-vdW is close kin to rev-vdW-DF2, so their agreement shows little. RPBE has no dispersion, so it binds large fragments too weakly, to the slab and to each other. A star marks what is adsorbed. Energies are electronic, with no zero-point energy unless they say so. PET-MAD ran with D3 dispersion. A covered cell keeps its whole layer, and no barrier to getting through that is counted. Against 15 barriers of small molecules on Ru, Rh, Ir and NiAl, derived from measurements (three are those of functionals that match molecular beams, one of them RPBE), the mean absolute error was 0.41 eV (46% of the mean size) in rev-vdW-DF2, 0.50 (55%) in r²SCAN+rVV10, 0.35 (39%) in optB88-vdW and 0.16 (18%) in RPBE. On average rev-vdW-DF2 put the 7 from the gas 0.56 eV (77%) too low, the 5 splittings on the surface 0.29 eV (31%) too low and the 3 recombinations 0.28 eV (22%) too high. In rev-vdW-DF2, 29 differences between them of over 0.2 eV (0.87 on average) were 58% off, and 86% had the right sign. So rev-vdW-DF2 missed our pass mark (0.2 eV and 25%, with differences under 50% off and 85% right in sign). RPBE met it. Trends between faces are barely tested. No measured case had a halogen, a precursor or a large ligand, or was on Mo or a silicide. That check is of clean faces. Among spectators only two values were checked, water's binding among O on Ru and CO's barrier to burning among O on Rh (with 0.44 of a layer, against the measured 0.5), and the mean absolute error was 0.18 eV (20% of the mean size) in rev-vdW-DF2, 0.33 (37%) in r²SCAN+rVV10, 0.18 (21%) in optB88-vdW and 0.27 (30%) in RPBE. These are too few for a pass."], "members": [{"member": "none", "rev-vdW-DF2": -0.14, "r²SCAN+rVV10": -0.19, "optB88-vdW": -0.07, "RPBE": 0.09}, {"member": "Cl*, 12 in the cell, or 8.9 a nm²", "note": "The saddle's mode hardly changes the reacting H–H distance, so it's mainly another motion, such as a turn, a slide or an approach to the slab. Its own record lists doubts.", "rev-vdW-DF2": 0.46, "r²SCAN+rVV10": 0.41, "optB88-vdW": 0.53, "RPBE": 0.75}, {"member": "Si*, 12 in the cell, or 8.9 a nm²", "note": "The reactants are still whole on both sides of this saddle, so it only changes how they're bound.", "rev-vdW-DF2": 0.34, "r²SCAN+rVV10": 0.3, "optB88-vdW": 0.35, "RPBE": 0.54}, {"member": "H*, 24 in the cell, or 17.7 a nm²", "note": "Its own record lists doubts. ", "r²SCAN+rVV10": 0.16, "optB88-vdW": 0.52, "RPBE": 0.56}]}]}